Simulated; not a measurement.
{"formula": "RbAgMg2F6", "space_group": "P4/mmm", "property": "band gap", "method": {"name": "HSE06, without phonons or spin–orbit coupling, but for the values that name the coupling", "program": "dft"}, "notes": ["The change that spin–orbit coupling makes to the gap is from HSE06 made self-consistent with it."], "values": {"band_gap_eV": 5.36, "gap_type": "indirect", "valence_top_at": "X", "conduction_bottom_at": "Γ", "least_direct_gap_eV": 5.57, "least_direct_gap_at": "Γ", "band_gap_with_spin_orbit_eV": 5.23, "valence_top_with_spin_orbit_at": "R", "least_direct_gap_with_spin_orbit_eV": 5.39}, "structure": {"cell": {"a": 3.987, "c": 7.964}, "sites": [["Rb", "1a", 0, 0, 0], ["Ag", "1b", 0, 0, 0.5], ["Mg", "2h", 0.5, 0.5, 0.2565], ["F", "1c", 0.5, 0.5, 0], ["F", "1d", 0.5, 0.5, 0.5], ["F", "4i", 0, 0.5, 0.2597]], "relaxed_in": "r²SCAN", "starting_structure": "a calculated one, made by putting other elements into a structure from the Materials Project or the Crystallography Open Database and relaxing it with the learned potential PET-OMat"}, "ground_state": {"method": "r²SCAN", "program": "dft", "energy_above_hull_meV_per_atom": 11, "band_gap_eV": 3.81, "magnetic_order": "none"}, "notes_on_the_results": {"on_the_method": {"known_error": "In our tests on ten ionic halides to which it gave 4 to 6 eV, HSE06 was 1.1 to 2.6 eV narrower than the measured band gap."}}, "run_times": {"this_property": ["HSE06 single point with band energies (10 atoms, 75 k-points, bands at 6 k-points): 7 s on 16 vCPUs (AMD EPYC).", "r²SCAN+SOC single point with band energies (10 atoms, 75 k-points, with a search for the band edges over many further k-points): 8 s on 16 vCPUs (Intel Xeon).", "HSE06+SOC single point with band energies (10 atoms, 75 k-points, bands at 2 k-points): 87 s on 16 vCPUs (Intel Xeon).", "Together these used 27 vCPU-minutes."]}}